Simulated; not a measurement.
{"material": "A free film of monoclinic (P2₁/c) ZrO2 with (101) faces, 7 layers of cations thick, at its crystal's own lattice, bare", "series": ["A free film of monoclinic (P2₁/c) ZrO2 with (101) faces, at its crystal's own lattice, bare. What changes is the thickness.", "A free film of ZrO2 with faces that come from the fluorite cube's {110}, 7 layers of cations thick, at its crystal's own lattice, bare. What changes is the phase and its face.", "A free film of a compound in the phase monoclinic (P2₁/c) with (101) faces, 7 layers of cations thick, at its crystal's own lattice, bare. What changes is the compound."], "method": "Plane-wave PAW DFT in VASP 6.6.1, with static nuclei and a 600 eV cutoff, on a neutral periodic film of Zr14O28 with 14 Å of vacuum and a dipole correction. It was cut from the crystal's r²SCAN+rVV10 structure (indexed on a cell of 5.130, 5.234 and 5.291 Å at 90.0°, 99.1° and 90.0°), with a face of 5.234 × 7.933 Å at 90.0°. Energies are on a 2×1 k-mesh that is shifted off Γ. Levels are on a 2×2 one with Γ, which can miss a band's edge, and so are HSE06's energies, as differences from r²SCAN+rVV10's. One-shot HSE06 is HSE06's energy and levels on r²SCAN+rVV10's orbitals, without self-consistency. There is no vibrational energy, substrate or electrode. The learned potential PET-MAD, with an electrostatic term of ours, relaxed 1053 arrangements of a face on 4 cuts of the crystal, with the inside held, and then 41 whole films. It also relaxed 6 starts made from the forms that like films take at another thickness or strain, in a smaller cell or in a like compound. With steps from PET-MAD, r²SCAN+rVV10 relaxed 1 structure. No larger cell was searched, and no other phase unless this film or a like one fell into it. Every atom was free, with no symmetry. The other functionals' values are single points on that structure and on its crystal's. By our own marks, a film keeps its phase if at most a twentieth of its middle layers' bonds break, as few are new, and as vectors they lie within 0.42 Å of the crystal's on average. A bond that moves by over 1.2 Å counts as broken.", "known_errors": ["r²SCAN+rVV10's bare surface energies, as means over Wulff shapes, against 17 measured on oxides, nearly all by calorimetry on powders: 28% off on average (our mark is 25%), and 7 are too large in size; the changes between them are 79% off (mark 50%), and 37 of 49 go the right way. This missed our marks. The measurements disagree too: monoclinic ZrO2 has 3.45 J/m² by its heat of solution (Radha et al., 2009), and 1.93 by that of adsorbing water (Drazin and Castro, 2015).", "r²SCAN+rVV10's shifts of the outer atoms, against 18 from diffraction on TiO2, Al2O3, MgO and ZnO: 64% off on average (our mark is 40%), and 12 are too large in size; 16 of 18 have the right sign. This missed our marks.", "The crystals' ionisation energies in HSE06, one-shot or self-consistent, against 9 from photoemission on oxides and GaN: 7% off on average (our mark is 10%), and 3 are too large in size; the changes between them are 71% off (mark 50%), and 24 of 27 go the right way. This missed our marks.", "A search with twice the effort, from another seed, found a lower form, by over 0.02 J/m², in 0 of 40 bare films that keep their phase. The largest gain was 0.00 J/m², or 0% of their mean surface energy.", "The records give the forms so found, but a film with no such start may have missed as much.", "In PBEsol, Quantum ESPRESSO's energies for each area differ from VASP's by 1.1% on average, in 82 of our bare films.", "On average over the 319 of our bare ZrO2 films that had both, one-shot HSE06 differs from self-consistent HSE06 by 0.2% in the energy for each area, +0.05 eV (+0.6%) in the ionisation energy and +0.12 eV (+2.4%) in the gap."], "thickness_at_the_crystal's_density_nm": 1.18, "r²SCAN+rVV10_phase": "Of the 70 bonds that its middle has as cut, it has broken 2, and it has made 0 new. As vectors they lie 0.25 Å from the crystal's. The coordination there is 6.6. So it keeps its phase.", "energies": {"about": "The film's energy over that of its crystal, for the area of its two faces, so it's their mean.", "surface_energy_J_per_m2": {"r²SCAN+rVV10": 1.926, "r²SCAN": 1.694, "PBEsol": 1.609, "LDA": 1.86, "one-shot HSE06": 1.572, "HSE06": 1.573, "spread_as_percent_of_the_main_value": 18}, "the_compound's_usual_phase": "monoclinic (P2₁/c)", "the_film's_energy_over_that_phase's_crystal_meV_per_cation": {"r²SCAN+rVV10": 713.0, "r²SCAN": 627.0, "PBEsol": 595.8, "LDA": 688.6, "one-shot HSE06": 582.1, "HSE06": 582.3}}, "r²SCAN+rVV10_stress": {"about": "The film's stress beyond its crystal's, as the mean of its two faces. It's positive where a face would shrink, and x is along the cell's first axis.", "surface_stress_N_per_m": {"xx": 1.73, "yy": -0.02, "xy": 1.19}}, "levels_eV": {"the_top's_vacuum_over_the_bottom's": {"r²SCAN+rVV10": 0.0, "r²SCAN": 0.0, "PBEsol": 0.0, "LDA": 0.0, "HSE06": 0.0}, "about_the_edges": "Against the vacuum beside each face. The film's own edges are its last filled and first empty levels, wherever in the film they lie. The crystal's edges are those of the bulk, placed by the mean potential at the middle layers' cations, so they leave out surface states and confinement.", "the_film's_own_edges": {"r²SCAN+rVV10": {"top": {"ionisation_energy": 6.4, "electron_affinity": 1.95}, "bottom": {"ionisation_energy": 6.39, "electron_affinity": 1.95}, "gap": 4.44}, "one-shot HSE06": {"top": {"ionisation_energy": 7.14, "electron_affinity": 1.49}, "bottom": {"ionisation_energy": 7.13, "electron_affinity": 1.49}, "gap": 5.65}, "HSE06": {"top": {"ionisation_energy": 7.06, "electron_affinity": 1.52}, "bottom": {"ionisation_energy": 7.06, "electron_affinity": 1.52}, "gap": 5.54}}, "the_crystal's_edges": {"r²SCAN+rVV10": {"top": {"ionisation_energy": 6.23, "electron_affinity": 2.09}, "bottom": {"ionisation_energy": 6.23, "electron_affinity": 2.08}, "gap": 4.14}, "one-shot HSE06": {"top": {"ionisation_energy": 6.97, "electron_affinity": 1.65}, "bottom": {"ionisation_energy": 6.96, "electron_affinity": 1.65}, "gap": 5.31}, "HSE06": {"top": {"ionisation_energy": 6.89, "electron_affinity": 1.67}, "bottom": {"ionisation_energy": 6.88, "electron_affinity": 1.66}, "gap": 5.22}}}, "r²SCAN+rVV10_structure": {"about": "Coordinations are Hoppe's effective ones, with their weighted bond lengths. An anion's charge is Bader's, with its hydrogens'. A face's anions are those down to 1.2 Å under its outer layer of cations.", "space_group_within_0.05_A": "P-1", "its_cut_leaves_two_like_faces": true, "the_crystal": {"coordination": 6.7, "bond_A": 2.143, "bader_charge_e": 2.67, "anions": ["4 O on 3 cations at 2.10 Å, -1.31 e", "4 O on 4 cations at 2.21 Å, -1.36 e"]}, "layers_of_cations_from_the_top": {"coordination": [4.8, 5.9, 6.7, 6.5, 6.7, 5.9, 4.8], "bond_A": [2.037, 2.123, 2.14, 2.141, 2.14, 2.123, 2.037], "bader_charge_e": [2.57, 2.66, 2.67, 2.67, 2.67, 2.66, 2.57]}, "spacings_between_them_A": [1.246, 1.978, 1.659, 1.658, 1.979, 1.245], "their_changes_from_the_crystal's_percent": [-26.2, 17.1, -1.8, -1.8, 17.2, -26.3], "each_face's_anions_and_any_foreign_ones_inside": {"top": ["2 O on 2 cations at 1.99 Å, -1.27 e", "2 O on 3 cations at 2.14 Å, -1.32 e", "1 O on 4 cations at 2.19 Å, -1.37 e"], "bottom": ["2 O on 2 cations at 1.99 Å, -1.27 e", "2 O on 3 cations at 2.14 Å, -1.32 e", "1 O on 4 cations at 2.19 Å, -1.37 e"]}, "cell_A": [[5.234, 0.0, 0.0], [0.0, 7.933, 0.0], [0.0, 0.0, 25.0]], "fractional_positions": {"O": "0.7093 0.9741 0.7207; 0.2221 0.3426 0.7122; 0.2754 0.7562 0.7053; 0.7368 0.3708 0.6926; 0.2368 0.0842 0.6474; 0.7908 0.6974 0.6468; 0.7447 0.1085 0.6257; 0.1921 0.5093 0.6237; 0.2653 0.8296 0.5805; 0.6842 0.4405 0.5790; 0.3092 0.2397 0.5589; 0.7633 0.8503 0.5528; 0.8105 0.1784 0.5106; 0.2449 0.5748 0.5104; 0.7563 0.5851 0.4896; 0.1906 0.9815 0.4894; 0.2378 0.3097 0.4472; 0.6916 0.9204 0.4411; 0.3170 0.7194 0.4210; 0.7358 0.3305 0.4195; 0.8089 0.6508 0.3764; 0.2563 0.0518 0.3743; 0.2102 0.4628 0.3533; 0.7641 0.0760 0.3527; 0.2640 0.7894 0.3074; 0.7256 0.4040 0.2947; 0.7788 0.8177 0.2878; 0.2917 0.1862 0.2793", "Zr": "0.9380 0.1536 0.6966; 0.0412 0.5629 0.6940; 0.5146 0.8742 0.6565; 0.4564 0.3171 0.6344; 0.9494 0.6280 0.5668; 0.0441 0.0488 0.5659; 0.5382 0.3572 0.5014; 0.4630 0.8027 0.4986; 0.9569 0.1113 0.4341; 0.0518 0.5319 0.4332; 0.5445 0.8431 0.3656; 0.4864 0.2861 0.3434; 0.9598 0.5973 0.3060; 0.0629 0.0068 0.3034"}}, "run_times": ["a crystal's r²SCAN+rVV10 relaxation in VASP, with steps from PET-MAD, 10 runs (12 to 24 atoms): 274 to 1,537 s each on 16 vCPUs (AMD EPYC, Intel Xeon).", "a search of the faces with the learned potential PET-MAD, 4 runs (42 atoms): 250 to 404 s each on 16 vCPUs (AMD EPYC, Intel Xeon).", "a film's r²SCAN+rVV10 relaxation in VASP, with steps from PET-MAD (42 atoms): 496 s on 16 vCPUs (AMD EPYC).", "relaxations with the learned potential PET-MAD, 2 runs (42 atoms): 26 to 47 s each on 8 vCPUs (AMD EPYC, Intel Xeon).", "a film's single points in VASP, in r²SCAN+rVV10, r²SCAN, PBEsol and the LDA, with Bader's charges by critic2 (42 atoms): 482 s on 16 vCPUs (AMD EPYC).", "a film's one-shot HSE06 single point in VASP, after one in r²SCAN+rVV10 (42 atoms): 518 s on 16 vCPUs (AMD EPYC).", "a film's HSE06 single point in VASP, after one in r²SCAN+rVV10 (42 atoms): 3,789 s on 32 vCPUs (Intel Xeon).", "a crystal's single points in VASP, in r²SCAN+rVV10, r²SCAN, PBEsol and the LDA, with Bader's charges by critic2 (12 atoms): 164 s on 8 vCPUs (Intel Xeon).", "a crystal's one-shot HSE06 single point in VASP, after one in r²SCAN+rVV10, 2 runs (12 atoms): 175 to 197 s each on 8 vCPUs (AMD EPYC, Intel Xeon).", "a crystal's HSE06 single point in VASP, after one in r²SCAN+rVV10, 2 runs (12 atoms): 811 to 1,148 s each on 32 vCPUs (AMD EPYC).", "a crystal's single points in VASP, in r²SCAN+rVV10, r²SCAN, PBEsol and the LDA, with Bader's charges by critic2 (12 atoms): 179 s on 16 vCPUs (AMD EPYC).", "a crystal's r²SCAN+rVV10 relaxation in VASP, with steps from PET-MAD, 2 runs (12 atoms): 330 to 446 s each on 8 vCPUs (Intel Xeon)."]}